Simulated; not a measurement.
{"formula": "ZrFe2", "space_group": "Fd-3m", "property": "the elastic constants, and the bulk, shear and Young's moduli, in HSE06+D3", "method": {"name": "small strains in HSE06, starting from the crystal as relaxed in HSE06+D3", "program": "dft", "run_in": "HSE06+D3", "in_general": "The crystal is relaxed in HSE06, with D3 dispersion if its ground state is in HSE06+D3 or has layers, chains or molecules, and strained slightly along each independent direction, in its magnetic order. Each cell's atoms are relaxed on a coarse k-mesh, and r²SCAN's change of stress on a fine one corrects for that, except in magnetic, correlated or nearly gapless insulators. The moduli are Hill's means at 0 K. The DFT code relaxes the crystal and each strained cell's atoms, and gives the stresses. Our own scripts combine them and fit the constants.", "caveats": ["Those differ slightly, which adds to the error of any difference between the runs, and can by itself fail a check."]}, "caution": "Some of these results are doubtful; see the notes after them.", "structure": {"origin_choice": 2, "cell": {"a": 7.12}, "sites": [["Zr", "8a", 0.125, 0.125, 0.125], ["Fe", "16d", 0.5, 0.5, 0.5]], "relaxed_in": "HSE06+D3", "starting_structure": "a measured one from the Crystallography Open Database"}, "values": {"bulk_modulus_in_HSE06+D3_in_GPa": 135, "shear_modulus_in_HSE06+D3_in_GPa": 80, "Young's_modulus_in_HSE06+D3_in_GPa": 201}, "notes_on_the_results": {"notes": ["The DFT code strained the relaxed crystal in HSE06+D3. Its largest moment is 2.95 μB. Its stresses are corrected for a coarse k-mesh by runs of r²SCAN+rVV10. r²SCAN has next to no gap there, so that correction is rough. HSE06 is poor for d metals. In a magnetic alloy or element, HSE06+D3 has several states of the d orbitals, and one of lower symmetry may lie below this one. In our tests in HSE06 one did in four of eight such metals, by 0.04 to 0.21 eV per atom.", "Elastic constants in GPa (atoms relaxed under strains of about 2%): C₁₁ = 241, C₁₂ = 82.4, C₄₄ = 81.3.", "A polycrystal, by Hill's mean: bulk modulus 135 GPa, shear modulus 80.4 GPa, Young's modulus 201 GPa, Poisson's ratio 0.25.", "With 216 k-points on the coarse mesh in place of 125, the bulk and shear moduli are 138 and 84.9 GPa, and single strains' stiffnesses move by up to 8%.", "Held at the hybrid's lattice and not its own, and with its atoms relaxed, r²SCAN+rVV10 gives a bulk modulus of 127 GPa and a shear modulus of 83.8 GPa."], "on_the_method": {"caveats": ["The DFT code strained the relaxed crystal in HSE06+D3. Its largest moment is 2.95 μB. Its stresses are corrected for a coarse k-mesh by runs of r²SCAN+rVV10.", "With 216 k-points on the coarse mesh in place of 125, the bulk and shear moduli are 138 and 84.9 GPa, and single strains' stiffnesses move by up to 8%.", "r²SCAN has next to no gap there, so that correction is rough. HSE06 is poor for d metals. In a magnetic alloy or element, HSE06+D3 has several states of the d orbitals, and one of lower symmetry may lie below this one. In our tests in HSE06 one did in four of eight such metals, by 0.04 to 0.21 eV per atom."]}}, "run_times": {"this_calculation": ["r²SCAN+rVV10 relaxation in a fixed cell for the elastic constants, 3 runs (6 atoms, 14×14×14 k-mesh, spin-polarised): from 15 s (1 step) to 87 s (3 steps) on 16 vCPUs (AMD EPYC), summing to 3.1 min.", "HSE06+D3 relaxation in a fixed cell for the elastic constants, 3 runs (6 atoms, 5×5×5 k-mesh, spin-polarised): from 39 s (1 step) to 1.8 min (3 steps) on 16 vCPUs (AMD EPYC), summing to 3.4 min.", "r²SCAN+rVV10 single point for the elastic constants, 5 runs (6 atoms, spin-polarised): from 7 s (5×5×5 k-mesh) to 12 s (6×6×6 k-mesh) on 4 vCPUs (AMD EPYC), summing to 51 s.", "r²SCAN+rVV10 single point for the elastic constants, 3 runs (6 atoms, 14×14×14 k-mesh, spin-polarised): 21 to 37 s each on 16 vCPUs (AMD EPYC), summing to 89 s.", "HSE06+D3 single point for the elastic constants, 2 runs (6 atoms, 6×6×6 k-mesh, spin-polarised): 2.8 to 4.4 min each on 16 vCPUs.", "Together these used 4.1 vCPU-hours."]}}